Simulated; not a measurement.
{"formula": "Zn2TeO5", "space_group": "C2/c", "property": "dielectric response", "method": {"name": "r²SCAN perturbation theory, at 0 K", "program": "dft", "known_error": "In our tests against measurements, in r²SCAN, electronic permittivities of main-group and closed-shell compounds were typically 4% too high (65 crystals), and static ones under 20 were 4% off (85, mostly measured at room temperature)."}, "notes": ["The indices and the reflectance, at normal incidence, hold well below the gap and above the vibrations, and the polarisability is by Clausius and Mossotti's relation. A single permittivity is a mean over directions, and the single index and the reflectance follow from the mean electronic permittivity. The principal indices are listed lowest first, and the birefringence is their spread.", "Tensors have x along a and y in the plane of a and b, and a Born tensor is that of the atom at its site's listed position, with a row for each direction of the field. An element's sites are numbered in the structure's order.", "The listed frequencies are harmonic, at Γ and transverse, with each degenerate set given once. Stability away from Γ wasn't calculated.", "The values leave out spin–orbit coupling.", "The remaining notes are on the crystal's structure and ground state.", "The gap of an oxide of Zn, Cd, In or tetravalent Sn in r²SCAN is often half the real one."], "structure": {"cell": {"a": 10.284, "b": 5.198, "c": 7.172, "beta": 111.28}, "sites": [["Zn", "8f", 0.1408, 0.4835, 0.2378], ["Te", "4a", 0, 0, 0], ["O", "4e", 0, 0.8287, 0.25], ["O", "8f", 0.0823, 0.3157, 0.4611], ["O", "8f", 0.178, 0.1466, 0.1374]], "relaxed_in": "r²SCAN", "starting_structure": "a calculated one from the Alexandria database"}, "values": {"static_permittivity": 14.8, "electronic_permittivity": 4.16, "ionic_permittivity": 10.7, "refractive_index": 2.04, "principal_refractive_indices": [2.006, 2.054, 2.058], "birefringence": 0.052, "reflectance_below_the_gap": 0.117, "electronic_polarisability_Å3_per_formula_unit": 10.9, "static_permittivity_tensor": [[14.3, 0, -1.2], [0, 13.3, 0], [-1.2, 0, 16.9]], "electronic_permittivity_tensor": [[4.02, 0, 0.01], [0, 4.23, 0], [0.01, 0, 4.22]], "born_charges_e": [{"site": "Zn", "mean": 2.43, "tensor": [[2.37, 0.22, 0.14], [0.1, 2.58, -0.22], [0.07, 0.02, 2.35]]}, {"site": "Te", "mean": 5.14, "tensor": [[4.62, 0.42, -0.34], [-0.12, 5.02, -0.15], [-0.25, -0.44, 5.78]]}, {"site": "O1", "mean": -2.28, "tensor": [[-1.64, 0, 0.79], [0, -2.11, 0], [0.78, 0, -3.08]]}, {"site": "O2", "mean": -1.98, "tensor": [[-1.67, -0.46, 0.13], [-0.36, -2.23, 0.03], [0.15, 0.2, -2.05]]}, {"site": "O3", "mean": -1.88, "tensor": [[-2.2, 0, -0.49], [0.01, -1.8, -0.2], [-0.48, -0.24, -1.64]]}], "infrared_active_frequencies_cm-1": [97, 121, 125, 134, 168, 190, 230, 232, 247, 259, 274, 292, 352, 358, 383, 435, 470, 515, 542, 606, 658, 669, 709, 735], "permittivity_that_each_adds": [1.39, 0.89, 0.24, 0.34, 0.89, 1.08, 0.38, 0.14, 1.91, 0.34, 0.07, 0.17, 0.55, 0.07, 0.52, 0.01, 0.65, 0.25, 0.16, 0.23, 0.08, 0.19, 0.11, 0.02], "other_optical_frequencies_cm-1": [89, 105, 138, 139, 183, 187, 239, 286, 286, 318, 343, 357, 430, 503, 524, 568, 606, 620, 630, 728, 743], "highest_polar_longitudinal_frequency_cm-1": 779}, "ground_state": {"method": "r²SCAN", "program": "dft", "energy_above_hull_meV_per_atom": 20, "magnetic_order": "none"}, "notes_on_the_results": {"notes": ["Of the 10.7 that the ions add to the mean permittivity, 1.91 comes from the vibration at 247 cm⁻¹ (kinetic energy 78% O and 13% Te), 1.39 from that at 97 cm⁻¹ (53% Zn, 31% Te and 16% O) and 1.08 from that at 190 cm⁻¹ (43% Te, 38% Zn and 19% O). The polar vibrations' mean frequency, weighted by what each adds and taken over inverse squares, is 170 cm⁻¹.", "The lowest optical vibration's kinetic energy is 91% Zn, and the highest one's 99% O.", "The structure's symmetry forbids piezoelectricity."]}, "run_times": {"this_property": ["r²SCAN DFPT Γ-point phonons, permittivity and Born charges with their ground state (16 atoms, 100 k-points, further k-points of its own for the field's response): 2.5 min on 4 vCPUs (AMD EPYC 9R45)."]}}